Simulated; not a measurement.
{"material": "La(111) on BaF₂(111) (fluorite structure)", "family": "metal films on oxides and halides", "design": {"metal": "La(111)", "substrate": "BaF2(111)"}, "interface": "La(111) on BaF₂(111) (fluorite structure)", "metal_structure": "fcc", "model": "A clean film on a clean face, at 0 K. It is strained to a common cell with at least six of its atoms to a layer, and never to a smaller one or a multiple of that, even where the two lattices match, so it usually meets the face at many different sites. The work of adhesion is the work to part them, or twice the metal's surface energy if that is less. The contact angle follows from it by the Young–Dupré equation.", "method": "r²SCAN+rVV10 with PAW at 450 eV, in the DFT code. The learned potential PET-MAD searched for the face's reconstruction and the film's placing, and DFT relaxed the lowest that it found, with the ceramic's lower half held and the film's outer layers rigid. There is no dipole correction. Each material's crystal and surface energy, and an insulator's band edges, were calculated once beforehand, and aren't among this design's timed runs.", "check_against_measurements": {"summary": "The work of adhesion was compared with published wetting, mostly read at second hand (Harding 1970, Ogino 1973, Li 1992, Gladkikh 2015, and others). Nearly all is of liquid drops, whose works were divided by 0.78, the median ratio of the liquids' measured tensions to the calculated surface energies. On 46 pairs, changes were 0.73 J/m² off, against 0.84 for predicting none, but changes of substrate alone were no better than predicting none, and Fe, Co and Ni on silica came out about 1 J/m² too low. So the least change is supported only for a change of metal. A single contact angle, fitted to all pairs, does better, at 0.60. Pairs that reacted in the laboratory were left out, though some are allowed here, such as Ti on MgO. The angle was not scored, and the height and the barrier are unchecked. Three pairs that were found later, on Y₂O₃ and BaTiO₃, were missed by 0.4 to 0.6 J/m², and leave those figures nearly as they are. Only 16 of the listed crystals were compared, so the rest are unchecked, as are films of Sb, Bi and compounds.", "properties": {"work of adhesion": {"bar": "missed, with an error in a change of 0.73 J/m² where at most 0.45 was allowed, and 73% of signs right where 80% were needed", "least_change_taken_as_resolved": "0.8 J/m²"}}, "failed": {"a work of adhesion's change between two substrates": "an error in a change of 0.68 J/m², against a bar of 0.45 and 0.60 for predicting no change"}}, "work_of_adhesion_J_per_m2": 0.62, "work_to_part_J_per_m2": 0.62, "work_to_part_before_sides_relax_J_per_m2": 0.88, "work_to_part_by_PET_MAD_J_per_m2": 0.68, "given_back_as_sides_relax_J_per_m2": {"film": 0.18, "ceramic": 0.08}, "contact_angle_degrees": 106, "metal_surface_energy_J_per_m2": 0.85, "ceramic_surface_energy_mean_of_both_faces_J_per_m2": 0.43, "first_layer_above_highest_ceramic_atom_angstrom": 2.68, "first_layer_to_nearest_ceramic_atom": {"La–F": {"least_angstrom": 2.49, "mean_angstrom": 3.03, "film_atoms": 13, "film_atoms_near_the_least": 9, "near_means_within_angstrom": 0.35}, "La–Ba": {"least_angstrom": 3.88, "mean_angstrom": 4.15, "film_atoms": 13, "film_atoms_near_the_least": 9, "near_means_within_angstrom": 0.35}}, "in_the_top_angstrom_of_a_cell_of_the_bare_face": "1 F and 1 Ba", "area_angstrom2": 148.0, "film_principal_strains": [-0.0199, -0.0199], "angle_as_laid_between_film_shortest_in_plane_bond_and_face_shortest_repeat_degrees": 13.9, "k_mesh": [2, 2, 1], "electron_barrier_with_HSE06_edges_eV": 1.76, "ceramic_HSE06_gap_on_its_mesh_eV": 8.87, "barrier_range_over_the_middle_atoms_eV": 0.44, "barrier_definition": "The bulk's HSE06 conduction edge, lined up on the electrostatic potential at the slab's middle atoms, less the slab's r²SCAN+rVV10 Fermi level. The range is the span of those atoms' line-ups. That span is between single sites of a thin, relaxed slab, and isn't the mean's error. In 173 test designs the innermost atoms alone moved the mean by at most about 0.25 eV.", "bulk_HSE06_and_r2SCAN_edges_seconds_on_16_CPUs": 5, "structure_relaxed_by_PET_MAD": {"cell_angstrom": [[6.535, 11.319, 0.0], [-13.071, 0.0, 0.0], [0.0, 0.0, 31.97]], "elements": ["F", "F", "F", "F", "F", "F", "F", "F", "F", "Ba", "Ba", "Ba", "Ba", "Ba", "Ba", "Ba", "Ba", "Ba", "F", "F", "F", "F", "F", "F", "F", "F", "F", "F", "F", "F", "F", "F", "F", "F", "F", "F", "Ba", "Ba", "Ba", "Ba", "Ba", "Ba", "Ba", "Ba", "Ba", "F", "F", "F", "F", "F", "F", "F", "F", "F", "F", "F", "F", "F", "F", "F", "F", "F", "F", "Ba", "Ba", "Ba", "Ba", "Ba", "Ba", "Ba", "Ba", "Ba", "F", "F", "F", "F", "F", "F", "F", "F", "F", "La", "La", "La", "La", "La", "La", "La", "La", "La", "La", "La", "La", "La", "La", "La", "La", "La", "La", "La", "La", "La", "La", "La", "La", "La", "La", "La", "La", "La", "La", "La", "La", "La", "La", "La", "La", "La", "La", "La", "La", "La", "La", "La", "La", "La", "La", "La", "La", "La", "La", "La", "La"], "positions_angstrom": [[-4.351, 2.515, 5.5], [-2.173, 6.288, 5.5], [0.006, 10.062, 5.5], [0.006, 2.515, 5.5], [2.184, 6.288, 5.5], [4.362, 10.062, 5.5], [-8.708, 2.515, 5.5], [-6.53, 6.288, 5.5], [-4.351, 10.062, 5.5], [-6.533, 1.257, 6.322], [-4.355, 5.03, 6.322], [-2.176, 8.804, 6.322], [-2.176, 1.257, 6.322], [0.002, 5.03, 6.322], [2.18, 8.804, 6.322], [-10.89, 1.257, 6.322], [-8.712, 5.03, 6.322], [-6.533, 8.804, 6.322], [-8.708, 0.0, 7.232], [-6.529, 3.774, 7.232], [-4.351, 7.547, 7.232], [-4.351, 0.0, 7.232], [-2.172, 3.774, 7.232], [0.006, 7.547, 7.232], [-13.065, 0.0, 7.232], [-10.886, 3.774, 7.232], [-8.708, 7.547, 7.232], [-6.534, 1.259, 8.972], [-4.355, 5.032, 8.972], [-2.177, 8.805, 8.972], [-2.177, 1.259, 8.972], [0.002, 5.032, 8.972], [2.18, 8.805, 8.972], [-10.89, 1.259, 8.972], [-8.712, 5.032, 8.972], [-6.534, 8.805, 8.972], [-8.714, 0.0, 9.886], [-6.535, 3.773, 9.886], [-4.357, 7.546, 9.886], [-4.357, 0.0, 9.886], [-2.178, 3.773, 9.886], [0.0, 7.546, 9.886], [0.0, 0.0, 9.886], [2.178, 3.773, 9.886], [4.357, 7.546, 9.886], [-4.376, 2.536, 10.907], [-2.163, 6.282, 10.827], [-0.003, 10.078, 10.843], [0.01, 2.507, 10.97], [2.198, 6.288, 10.858], [4.368, 10.066, 10.954], [-8.73, 2.541, 10.96], [-6.53, 6.271, 10.907], [-4.36, 10.06, 10.857], [-2.211, 11.376, 12.643], [-6.611, 3.757, 12.713], [-4.322, 7.507, 12.593], [2.193, 11.344, 12.665], [-2.171, 3.744, 12.67], [0.031, 7.593, 12.569], [-6.548, 11.31, 12.747], [-10.926, 3.783, 12.747], [-8.648, 7.589, 12.692], [-4.427, 2.546, 13.498], [-2.102, 6.296, 13.381], [-0.016, 10.104, 13.406], [-0.04, 2.504, 13.636], [2.194, 6.36, 13.417], [4.383, 10.064, 13.619], [-8.793, 2.555, 13.616], [-6.477, 6.24, 13.497], [-4.337, 10.006, 13.42], [-6.654, 1.206, 14.53], [-4.162, 5.065, 14.478], [-2.137, 8.786, 14.383], [-2.371, 1.274, 14.593], [0.064, 5.125, 14.467], [2.117, 8.877, 14.456], [-10.932, 1.088, 14.573], [-8.753, 5.33, 14.623], [-6.312, 8.632, 14.604], [-3.104, 1.436, 16.996], [-3.438, 5.154, 16.887], [-6.082, 3.96, 17.766], [-9.625, 3.292, 18.007], [-0.296, 2.722, 18.082], [-2.042, 8.707, 16.847], [-5.737, 8.197, 17.001], [-8.959, 6.327, 16.939], [0.197, 5.618, 16.896], [-6.856, 0.809, 16.967], [-4.307, 11.772, 16.969], [5.028, 10.213, 18.113], [1.771, 8.922, 16.914], [-1.984, 0.7, 20.664], [-1.184, 4.434, 20.387], [-4.419, 3.283, 20.188], [-8.031, 2.37, 20.456], [-11.597, 1.633, 20.43], [0.065, 7.972, 20.157], [-3.453, 6.922, 20.088], [-6.96, 6.006, 20.047], [2.332, 5.257, 20.143], [1.416, 11.156, 19.982], [-2.265, 10.552, 20.018], [-5.589, 9.498, 20.275], [3.762, 8.334, 20.324], [0.154, 0.45, 23.45], [1.159, 3.933, 23.45], [-2.36, 3.062, 23.45], [-5.879, 2.191, 23.45], [-9.398, 1.32, 23.45], [2.165, 7.416, 23.45], [-1.354, 6.545, 23.45], [-4.873, 5.674, 23.45], [-8.392, 4.803, 23.45], [3.17, 10.898, 23.45], [-0.349, 10.028, 23.45], [-3.868, 9.157, 23.45], [-7.387, 8.286, 23.45], [-3.868, 1.611, 26.47], [-2.862, 5.094, 26.47], [-6.381, 4.223, 26.47], [-9.9, 3.352, 26.47], [-0.349, 2.481, 26.47], [-1.857, 8.576, 26.47], [-5.376, 7.706, 26.47], [-8.895, 6.835, 26.47], [0.657, 5.964, 26.47], [-7.387, 0.74, 26.47], [-4.371, 11.189, 26.47], [5.181, 10.318, 26.47], [1.662, 9.447, 26.47]]}, "structure_relaxed_by_DFT": {"cell_angstrom": [[6.535, 11.319, 0.0], [-13.071, 0.0, 0.0], [0.0, 0.0, 31.97]], "elements": ["F", "F", "F", "F", "F", "F", "F", "F", "F", "Ba", "Ba", "Ba", "Ba", "Ba", "Ba", "Ba", "Ba", "Ba", "F", "F", "F", "F", "F", "F", "F", "F", "F", "F", "F", "F", "F", "F", "F", "F", "F", "F", "Ba", "Ba", "Ba", "Ba", "Ba", "Ba", "Ba", "Ba", "Ba", "F", "F", "F", "F", "F", "F", "F", "F", "F", "F", "F", "F", "F", "F", "F", "F", "F", "F", "Ba", "Ba", "Ba", "Ba", "Ba", "Ba", "Ba", "Ba", "Ba", "F", "F", "F", "F", "F", "F", "F", "F", "F", "La", "La", "La", "La", "La", "La", "La", "La", "La", "La", "La", "La", "La", "La", "La", "La", "La", "La", "La", "La", "La", "La", "La", "La", "La", "La", "La", "La", "La", "La", "La", "La", "La", "La", "La", "La", "La", "La", "La", "La", "La", "La", "La", "La", "La", "La", "La", "La", "La", "La", "La", "La"], "positions_angstrom": [[-4.351, 2.515, 5.5], [-2.173, 6.288, 5.5], [0.006, 10.062, 5.5], [0.006, 2.515, 5.5], [2.184, 6.288, 5.5], [4.362, 10.062, 5.5], [-8.708, 2.515, 5.5], [-6.53, 6.288, 5.5], [-4.351, 10.062, 5.5], [-6.533, 1.257, 6.322], [-4.355, 5.03, 6.322], [-2.176, 8.804, 6.322], [-2.176, 1.257, 6.322], [0.002, 5.03, 6.322], [2.18, 8.804, 6.322], [-10.89, 1.257, 6.322], [-8.712, 5.03, 6.322], [-6.533, 8.804, 6.322], [-8.708, 0.0, 7.232], [-6.529, 3.774, 7.232], [-4.351, 7.547, 7.232], [-4.351, 0.0, 7.232], [-2.172, 3.774, 7.232], [0.006, 7.547, 7.232], [-13.065, 0.0, 7.232], [-10.886, 3.774, 7.232], [-8.708, 7.547, 7.232], [-6.534, 1.259, 8.972], [-4.355, 5.032, 8.972], [-2.177, 8.805, 8.972], [-2.177, 1.259, 8.972], [0.002, 5.032, 8.972], [2.18, 8.805, 8.972], [-10.89, 1.259, 8.972], [-8.712, 5.032, 8.972], [-6.534, 8.805, 8.972], [-8.714, 0.0, 9.886], [-6.535, 3.773, 9.886], [-4.357, 7.546, 9.886], [-4.357, 0.0, 9.886], [-2.178, 3.773, 9.886], [0.0, 7.546, 9.886], [0.0, 0.0, 9.886], [2.178, 3.773, 9.886], [4.357, 7.546, 9.886], [-4.38, 2.533, 10.797], [-2.163, 6.284, 10.742], [-0.007, 10.072, 10.752], [0.002, 2.512, 10.851], [2.193, 6.294, 10.763], [4.364, 10.064, 10.838], [-8.73, 2.538, 10.847], [-6.523, 6.273, 10.803], [-4.351, 10.058, 10.764], [-2.186, 11.397, 12.564], [-6.626, 3.767, 12.609], [-4.294, 7.514, 12.517], [2.188, 11.337, 12.566], [-2.183, 3.746, 12.575], [0.037, 7.598, 12.499], [-6.528, 11.315, 12.621], [-10.931, 3.798, 12.631], [-8.625, 7.598, 12.579], [-4.446, 2.541, 13.44], [-2.089, 6.289, 13.361], [0.005, 10.103, 13.372], [-0.061, 2.509, 13.628], [2.203, 6.374, 13.379], [4.431, 10.068, 13.588], [-8.823, 2.593, 13.592], [-6.452, 6.246, 13.45], [-4.3, 10.04, 13.378], [-6.677, 1.211, 14.419], [-4.171, 5.051, 14.354], [-2.114, 8.789, 14.285], [-2.413, 1.273, 14.419], [0.095, 5.129, 14.346], [2.152, 8.893, 14.344], [-10.953, 1.106, 14.467], [-8.734, 5.352, 14.475], [-6.25, 8.648, 14.445], [-3.11, 1.427, 16.908], [-3.449, 5.146, 16.819], [-6.136, 3.956, 17.743], [-9.646, 3.262, 17.86], [-0.33, 2.585, 17.905], [-1.927, 8.635, 16.78], [-5.602, 8.238, 16.872], [-8.844, 6.262, 16.862], [0.255, 5.575, 16.824], [-6.957, 0.858, 16.865], [-4.566, 11.763, 16.929], [4.984, 10.053, 17.793], [1.826, 8.968, 16.833], [-1.945, 0.884, 20.578], [-1.032, 4.367, 20.427], [-4.401, 3.446, 20.253], [-7.943, 2.432, 20.413], [-11.379, 1.63, 20.538], [0.057, 7.925, 20.231], [-3.378, 7.01, 20.081], [-7.016, 6.14, 20.104], [2.374, 5.322, 20.155], [1.223, 11.277, 19.955], [-2.486, 10.449, 19.914], [-5.916, 9.704, 20.4], [3.657, 8.609, 20.39], [0.142, 0.336, 23.346], [1.147, 3.819, 23.346], [-2.372, 2.948, 23.346], [-5.891, 2.078, 23.346], [-9.41, 1.207, 23.346], [2.152, 7.302, 23.346], [-1.367, 6.431, 23.346], [-4.886, 5.561, 23.346], [-8.405, 4.69, 23.346], [3.158, 10.785, 23.346], [-0.361, 9.914, 23.346], [-3.88, 9.044, 23.346], [-7.399, 8.173, 23.346], [-3.88, 1.497, 26.366], [-2.875, 4.98, 26.366], [-6.394, 4.109, 26.366], [-9.913, 3.239, 26.366], [-0.361, 2.368, 26.366], [-1.869, 8.463, 26.366], [-5.388, 7.592, 26.366], [-8.907, 6.722, 26.366], [0.644, 5.851, 26.366], [-7.399, 0.626, 26.366], [-4.383, 11.075, 26.366], [5.169, 10.204, 26.366], [1.65, 9.334, 26.366]]}, "notes_on_the_results": {"warnings": ["The ceramic's top, from which the height is taken, is at its highest F, and 0.23 Å above the bare face's. Of the atoms in its outer 1 Å, 8 of 9 F have risen by 0.11 to 0.23 Å and 3 of 9 Ba have risen by 0.16 to 0.20 Å. The rest have kept their heights within 0.1 Å."]}, "run_times": ["search of a film's placings with PET-MAD (133 atoms): 113 s on 16 vCPUs (AMD EPYC).", "r²SCAN+rVV10 relaxation of a slab, 5 runs (52 to 133 atoms): 36 to 646 s each on 16 vCPUs (AMD EPYC).", "r²SCAN+rVV10 levels of a slab (133 atoms): 106 s on 16 vCPUs (AMD EPYC)."]}